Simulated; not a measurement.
{"title": "A matched pair for the selective deposition of Mo: MoCl₅, with IMe as the inhibitor, on TiN(100) and on SiO₂", "precursor": "MoCl₅ [molybdenum pentachloride]", "inhibitor": "IMe [1,3-dimethylimidazol-2-ylidene]", "co-reactant": "H₂ [hydrogen]", "series": ["Selective deposition: each precursor, after IMe [1,3-dimethylimidazol-2-ylidene], on two surfaces. The first is bare TiN(100), and the second is amorphous SiO₂ with 4.1 OH per nm²", "Selective deposition: MoCl₅ [molybdenum pentachloride], after each inhibitor, on two surfaces. The first is bare TiN(100), and the second is amorphous SiO₂ with 4.1 OH per nm²"], "method": "Plane-wave PAW DFT, on periodic slabs. Learned potentials quenched any glass and proposed the poses and paths, and r²SCAN+rVV10 refined the lowest, so it gives the structures, bond lengths and charges. The other functionals' energies are single points on those structures, with hybrids only where the slab has a gap. A lower pose or path may exist, and only a few sorts of first reaction were searched. On a layer those were up to three sorts at what is left of the surface, and one attack on the inhibitor.", "known_errors": "Such calculations failed our test of whether they predict a measured selectivity. A kinetic rule, which we fixed beforehand, turned their energies into a call of growth on one surface, on the other, or with no selectivity. It was right for 22 of 50 published cases (44%), where always saying “no selectivity” is right for 25. Of the 25 selective cases it got 6 and had 3 backwards, and it called 9 of the other 25 selective. Where all the functionals agreed it was right for 19 of 38. On 24 further cases it got 11, as does that same guess. This tests the slabs, the energies and that rule together, and says nothing of any one energy's accuracy. The simpler comparisons of rates that are given here weren't tested themselves, and neither they nor the methods' agreement should be read as a forecast of whether or where a film grows. Each surface is one small, ideal patch, which is taken to stay as it is. A rate is that of the most reactive site that was found, however scarce, so a face with few such sites can seem as reactive as one with many. Steps, grain boundaries, dirt, later reactions, the precursor's decomposition in the gas and the growth of nuclei are left out, so a ratio of first steps' rates isn't a film's selectivity. This method's transition states missed our check against measurements: r²SCAN+rVV10 put 18 of 19, mostly of small molecules on silicon and metals, lower against the gas than experiments do, and was off by 0.38 eV on average (76% of their mean size, or 3.7 decades in a rate at 250 °C), and rev-vdW-DF2 by 0.30 eV (59%). A second check judged r²SCAN+rVV10's mean errors by pass marks that we fixed beforehand. Its measurements are mostly of small molecules, and its desorptions mostly of weakly bound ones, near 200 K. The 55 free-energy barriers to desorption from metals were 22% off, mostly too high, which passes, but is no better than guessing one value for all (rev-vdW-DF2 was 30% off, mostly too low, and misses). Without Au and Ag r²SCAN+rVV10's error is 32%, which would miss. The 31 on bare oxides and graphite were 18% off, which passes (rev-vdW-DF2 was 29% off, and misses). The 20 prefactors of desorption were 1.5 decades off, mostly too high, which only just passes, but is no better than guessing one value for all. The 16 free-energy barriers to a first reaction on metals were 26% off, mostly too low, which misses (rev-vdW-DF2 was 26% off, mostly too low, and misses). The 14 free-energy barriers to a layer's decomposition on metals were 51% off, mostly too high, which misses, and is no better than guessing one value for all (rev-vdW-DF2 was 50% off, and misses). The worst was four times too high, in a perfect layer that left its fragments no free site, and 3 more layers gave no value. The 10 chances that a precursor reacts at a collision were 4.2 decades off, too high in 8, which misses, and is no better than guessing one value for all (rev-vdW-DF2 was 4.0 decades off, too high in 8, and misses). About half of those references are our estimates from the dose that saturates a face, whereas the calculation is for its best site. The 12 chances that H₂ or CH₄ reacts at a collision with a metal were 1.6 decades off, too high in 12, which passes (rev-vdW-DF2 was 1.0 decades off, too high in 10, and passes). The 43 full layers' densities were 27% off, which misses. On metals the outcome was right for 42 of 43 molecules that react on heating, and 18 of 27 that leave whole, which misses. Another 5 of its slowest cases hadn't ended. No rate was checked for a precursor of Mo, Ru or Hf, on a native oxide, or for any precursor on a layer. The SiO₂ slab isn't in its lowest form. The values here count from the slab as it was prepared, unless they say otherwise.", "definitions": "Energies are electronic ones, in eV, with no zero-point term. A binding energy, a top and a reaction energy count from the surface and the molecule apart, and are negative where they lie lower. A reaction's top is its highest saddle, or what stands in for one, and its products may lie higher still. Its barrier is that top above the whole molecule's bound state, as it's given. No barrier was searched between that state and the gas or a path's start, so the desorption barrier is taken as the binding's size. A reaction's values are those of the site where its path was followed, and its product may lie lower at another. A table of the fastest reaction's rates takes each method's own fastest at each temperature. But on a layer each reaction's way in from the gas was followed too, and gives the top where it's the harder step. A layer's loss counts from the intact layer, with any co-reactant apart. It's that of one of the better-held molecules, so a weaker one may go sooner, and the last ones later. A method that has no value for it is given r²SCAN+rVV10's in the fates. Those and the uptakes are a freshly dosed layer's, before any co-reactant. A star marks what is bound to the surface, and ·H a molecule or ligand that has taken up a hydrogen.", "rates": {"about": "Rates are by transition-state theory, from each named method's energies on r²SCAN+rVV10's structures, with a value for each temperature. The spread is the range of the methods' logarithms. rev-vdW-DF2 and optB88-vdW are close kin, so their agreement shows little. Gases are ideal, with their translation, rigid rotation, symmetry number and spin. Calculated vibrations are r²SCAN+rVV10's harmonic ones, of the whole molecule and of the surface's light atoms that it engages. A small imaginary one counts as real, and any under 50 cm⁻¹ is raised to that. Vibrations from the clean face are r²SCAN+rVV10's harmonic ones for the same sort of state without the inhibitor, so they leave out any entropy that crowding takes. Estimated vibrations come from a rule of ours, which turns a gas's rigid motions into soft vibrations and is fitted to calculated ones, so their prefactors are only typical ones. On 919 calculated states, most of them outside that fit, it misses the free energy's thermal part by 12% on average (about 13-fold in a rate at 280 °C), and by far more with bulky ligands, so it's shifted to match a like calculated state where there is one. Every site is taken to cover 0.2 nm², to match the calculated one, to ignore its neighbours and to trap each molecule that strikes it while it's empty. Desorption follows from that by detailed balance. “At once” marks a constant over kT/h, about 10¹³ s⁻¹, where this theory fails and no spread is given. A reaction's rate is how fast an unreacted site is converted for good, if that were its only reaction. A product can fall back until its by-product leaves, or until a further step uses it up, which is assumed to take a second. Only the time that a site spends unreacted is counted, so a rate can exceed that step's. A layer's group that leaves as a molecule counts as lost only once it's in the gas. An H atom that splits off an arriving molecule on a metal is assumed not to return. The rate includes the wait for a molecule, so it can't exceed the collisions, and methods that all reach that limit may still differ on the barrier. Tunnelling, other conformers and a weakly bound molecule's free gliding are left out, so the spread isn't the whole error. These are single steps on an ideal face, and not rates of growth.", "celsius": [250, 400, 550], "pressures_Pa": {"precursor": 10, "inhibitor": 100, "co-reactant": 100}}, "surfaces": {"TiN(100)": {"is": "bare TiN(100)", "work_function_eV": {"r²SCAN+rVV10": 2.79}}, "SiO₂": {"is": "amorphous SiO₂ with 4.1 OH per nm²", "note": "This is one patch of 1.5 nm² of one glass, whose sites differ from each other and from other patches'. It has strained small rings, and hollows about 5 Å deep.", "slab's_band_edges_from_the_vacuum_eV": {"r²SCAN+rVV10": {"highest_filled": -8.15, "lowest_empty": -1.93}, "HSE06-D3(BJ)": {"highest_filled": -9.09, "lowest_empty": -1.75}}}}, "precursor_on_the_clean_surfaces": {"TiN(100)": {"cell": "1.16 nm², 104 atoms before the gas, 3×3 k-points and 510 eV", "whole_molecule": {"held_by": "4 bonds between its Cl and the face's Ti and 1 bond between its Mo and the face's N", "shortest_distances_Å": {"its Cl to the face's Ti": 2.42, "its Mo to the face's N": 2.23}, "its_most_stretched_bond": "Mo–Cl, by 10%", "bader_charge_of_the_bound_molecule_e": -1.43, "binding_energy_eV": {"r²SCAN+rVV10": -6.57, "rev-vdW-DF2": -5.69, "optB88-vdW": -5.89, "spread": "0.88 eV (13%)"}, "vibrations": "calculated", "desorption": {"log10_prefactor_per_second_at_400_C": 18.9, "log10_rate_constant_per_second": {"r²SCAN+rVV10": [-43.1, -29.3, -20.5], "rev-vdW-DF2": [-34.6, -22.7, -15.1], "optB88-vdW": [-36.6, -24.2, -16.4], "spread": [8.5, 6.6, 5.4]}}}, "fastest_reaction_by_r²SCAN+rVV10_at_400_C": {"equation": "MoCl₅ → MoCl₄* + Cl*", "doubts": ["Some of these results are doubtful; see the notes after them."], "sort": "scission of its Mo–Cl bond", "lengths_at_its_top_Å": {"Mo–Cl, parting": 3.46}, "bader_charge_of_the_gas's_atoms_at_its_end_e": -1.78, "barrier_eV": {"r²SCAN+rVV10": 0.94, "rev-vdW-DF2": 0.86, "optB88-vdW": 0.83, "spread": "0.11 eV (12%)"}, "top_eV": {"r²SCAN+rVV10": -5.63, "rev-vdW-DF2": -4.83, "optB88-vdW": -5.07, "spread": "0.80 eV (14%)"}, "reaction_energy_eV": {"r²SCAN+rVV10": -6.79, "rev-vdW-DF2": -5.97, "optB88-vdW": -6.19, "spread": "0.82 eV (12%)"}, "vibrations": "calculated", "log10_prefactor_per_second_at_400_C": 12.8, "notes_on_the_results": {"doubts": ["By r²SCAN+rVV10 at 400 °C its product mostly falls back, so its rate rests on the assumed further step, and would be higher if that is quicker."]}}, "log10_rate_of_the_fastest_reaction_per_site_per_second": {"r²SCAN+rVV10": [2.2, 1.7, 1.4], "rev-vdW-DF2": [2.8, 2.2, 1.8], "optB88-vdW": [2.9, 2.3, 1.9], "spread": [0.7, 0.6, 0.5]}}, "SiO₂": {"cell": "1.45 nm², 101 atoms before the gas, 1×1 k-points and 540 eV", "whole_molecule": {"held_by": "1 bond between its Mo and the face's O and 1 hydrogen bond between its Cl and the face's H", "shortest_distances_Å": {"its Mo to the face's O": 2.28, "its Cl to the face's H": 2.11}, "bader_charge_of_the_bound_molecule_e": -0.04, "binding_energy_eV": {"r²SCAN+rVV10": -1.08, "rev-vdW-DF2": -0.9, "optB88-vdW": -1.18, "HSE06-D3(BJ)": -1.15, "spread": "0.28 eV (26%)"}, "vibrations": "calculated", "desorption": {"log10_prefactor_per_second_at_400_C": 17.6, "log10_rate_constant_per_second": {"r²SCAN+rVV10": [8.3, 10.4, 11.7], "rev-vdW-DF2": [10.0, 11.7, 12.8], "optB88-vdW": [7.4, 9.7, 11.1], "HSE06-D3(BJ)": [7.6, 9.9, 11.3], "spread": [2.6, 2.0, 1.7]}}}, "fastest_reaction_by_r²SCAN+rVV10_at_400_C": {"equation": "O–H* + MoCl₅ → O–MoCl₄* + HCl", "doubts": ["Some of these results are doubtful; see the notes after them."], "sort": "exchange of its Cl with the face's O–H", "lengths_at_its_top_Å": {"O–H, parting": 1.83, "H–Cl, forming": 1.31, "Mo–O, forming": 1.96}, "barrier_eV": {"r²SCAN+rVV10": 0.66, "rev-vdW-DF2": 0.6, "optB88-vdW": 0.56, "HSE06-D3(BJ)": 0.64, "spread": "0.10 eV (15%)"}, "top_eV": {"r²SCAN+rVV10": -0.41, "rev-vdW-DF2": -0.31, "optB88-vdW": -0.62, "HSE06-D3(BJ)": -0.51, "spread": "0.31 eV (76%)"}, "reaction_energy_with_the_by_product_in_the_gas_eV": {"r²SCAN+rVV10": -0.2, "rev-vdW-DF2": -0.15, "optB88-vdW": -0.4, "HSE06-D3(BJ)": -0.35, "spread": "0.25 eV (125%)"}, "the_same_with_the_product_settled_to_a_lower_form_which_the_rates_do_not_use_eV": {"r²SCAN+rVV10": -0.67, "rev-vdW-DF2": -0.5, "optB88-vdW": -0.65, "HSE06-D3(BJ)": -0.72, "spread": "0.22 eV (33%)"}, "desorption_barrier_of_the_by_product_eV": {"r²SCAN+rVV10": 0.34, "rev-vdW-DF2": 0.31, "optB88-vdW": 0.4, "HSE06-D3(BJ)": 0.37, "spread": "0.09 eV (26%)"}, "vibrations": "calculated", "log10_prefactor_per_second_at_400_C": 13.3, "notes_on_the_results": {"doubts": ["Another proposed path, which might be lower, came to nothing in DFT."]}}, "log10_rate_of_the_fastest_reaction_per_site_per_second": {"r²SCAN+rVV10": [3.1, 2.3, 1.8], "rev-vdW-DF2": [2.2, 1.6, 1.2], "optB88-vdW": [4.1, 3.7, 3.1], "HSE06-D3(BJ)": [3.8, 3.0, 2.4], "spread": [1.9, 2.1, 1.9]}, "other_reactions": [{"equation": "MoCl₅ → MoCl₄* + Cl*", "no_result": "DFT followed it, but its top, its product or its rate was unsound, so its values are left out. As calculated it wasn't clearly faster than those that are given, though it might be."}]}}, "inhibitor_on_the_clean_surfaces": {"TiN(100)": {"cell": "1.16 nm², 104 atoms before the gas, 3×3 k-points and 510 eV", "whole_molecule": {"held_by": "1 bond between its C and the face's Ti", "shortest_distances_Å": {"its C to the face's Ti": 2.3}, "bader_charge_of_the_bound_molecule_e": -0.02, "binding_energy_eV": {"r²SCAN+rVV10": -1.58, "rev-vdW-DF2": -1.41, "optB88-vdW": -1.52, "spread": "0.17 eV (11%)"}, "vibrations": "calculated", "desorption": {"log10_prefactor_per_second_at_400_C": 17.5, "log10_rate_constant_per_second": {"r²SCAN+rVV10": [3.6, 6.7, 8.6], "rev-vdW-DF2": [5.3, 8.0, 9.7], "optB88-vdW": [4.1, 7.1, 9.0], "spread": [1.7, 1.3, 1.1]}}}, "fastest_reaction_by_r²SCAN+rVV10_at_400_C": {"equation": "IMe → C₅H₇N₂* + H*, by C–H scission, on the face's metal atoms", "doubts": ["Some of these results are doubtful; see the notes after them."], "sort": "scission of one of its C–H bonds on the face's metal atoms", "lengths_at_its_top_Å": {"C–H, parting": 1.63}, "bader_charge_of_the_gas's_atoms_at_its_end_e": -1.05, "barrier_eV": {"r²SCAN+rVV10": 1.51, "rev-vdW-DF2": 1.49, "optB88-vdW": 1.5, "spread": "0.02 eV (1%)"}, "top_eV": {"r²SCAN+rVV10": -0.07, "rev-vdW-DF2": 0.08, "optB88-vdW": -0.03, "spread": "0.15 eV"}, "reaction_energy_eV": {"r²SCAN+rVV10": -1.42, "rev-vdW-DF2": -1.03, "optB88-vdW": -1.26, "spread": "0.39 eV (27%)"}, "vibrations": "calculated", "log10_prefactor_per_second_at_400_C": 12.7, "notes_on_the_results": {"doubts": ["By r²SCAN+rVV10 at 400 °C its H could return within a second, so its rate holds only if that H is carried off."]}}, "log10_rate_of_the_fastest_reaction_per_site_per_second": {"r²SCAN+rVV10": [-0.3, 1.2, 1.0], "rev-vdW-DF2": [-0.4, 0.0, 0.1], "optB88-vdW": [-0.2, 0.8, 0.8], "spread": [0.2, 1.2, 0.9]}, "other_reactions": [{"equation": "IMe → C₅H₈N₂*, with new covalent bonds", "r²SCAN+rVV10": {"top_eV": -0.72, "reaction_energy_eV": -1.38}, "notes_on_the_results": {"doubts": ["At 400 °C its product mostly falls back."]}}, {"equation": "IMe → C₅H₇N₂* + H*, by C–H scission, with the H going to the face's N", "r²SCAN+rVV10": {"top_eV": -0.58, "reaction_energy_eV": -0.83}, "notes_on_the_results": {"doubts": ["At 400 °C its product mostly falls back."]}}]}, "SiO₂": {"cell": "1.45 nm², 101 atoms before the gas, 1×1 k-points and 540 eV", "whole_molecule": "No adsorbed state in which it stays whole is given.", "fastest_reaction_by_r²SCAN+rVV10_at_400_C": {"equation": "O–H* + IMe → O* and (IMe·H)*", "doubts": ["Some of these results are doubtful; see the notes after them."], "sort": "protonation of its carbene by the face's O–H", "bader_charge_of_the_gas's_atoms_at_its_end_e": 0.66, "reaction_energy_eV": {"r²SCAN+rVV10": -2.14, "rev-vdW-DF2": -2.17, "optB88-vdW": -2.38, "HSE06-D3(BJ)": -2.19, "ωB97M-V": -2.01, "spread": "0.37 eV (17%)"}, "vibrations": "calculated", "notes_on_the_results": {"doubts": ["No barrier was found on the path to its product. By r²SCAN+rVV10 at 400 °C its product mostly falls back, so its rate rests on the assumed further step, and would be higher if that is quicker."]}}, "log10_rate_of_the_fastest_reaction_per_site_per_second": {"r²SCAN+rVV10": [5.4, 2.7, 0.0], "rev-vdW-DF2": [5.4, 3.0, 0.2], "optB88-vdW": [5.4, 4.5, 1.5], "HSE06-D3(BJ)": [5.4, 3.1, 0.3], "ωB97M-V": [5.2, 1.7, -0.8], "spread": [0.2, 2.8, 2.3]}, "notes_on_the_results": {"doubts": ["No bound state of the whole molecule was found, as the poses that DFT relaxed reacted."]}}}, "inhibitor_layers": {"TiN(100)": {"form": "a layer of C₅H₇N₂ from IMe, held by C–Ti bonds (IMe → C₅H₇N₂* + ½ H₂)", "molecules_in_the_cell": 6, "molecules_per_nm2": 3.4, "height_Å": 5.4, "bonds_to_the_face": {"C–Ti": {"for_each_molecule": 2.0, "mean_Å": 2.24}}, "share_of_the_face_hidden_from_above": 0.92, "widest_opening_from_above_Å": 2.7, "widest_opening_with_one_missing_Å": 3.2, "energy_of_adding_the_first_eV": {"r²SCAN+rVV10": -1.47, "rev-vdW-DF2": -1.22, "optB88-vdW": -1.38, "spread": "0.25 eV (17%)"}, "loss_by_H₂": {"equation": "C₅H₇N₂* + H₂ → IMe + H*", "doubts": ["Some of these results are doubtful; see the notes after them."], "top_eV": {"r²SCAN+rVV10": 0.84, "rev-vdW-DF2": 0.85, "optB88-vdW": 0.9, "spread": "0.06 eV (7%)"}, "reaction_energy_with_the_by_product_in_the_gas_eV": {"r²SCAN+rVV10": 1.91, "rev-vdW-DF2": 1.74, "optB88-vdW": 1.98, "spread": "0.24 eV (13%)"}, "vibrations": "calculated", "log10_rate_per_molecule_per_second": {"r²SCAN+rVV10": [-8.8, -4.7, -2.3], "rev-vdW-DF2": [-7.1, -3.6, -2.1], "optB88-vdW": [-9.4, -5.1, -2.7], "spread": [2.3, 1.5, 0.6]}, "notes_on_the_results": {"doubts": ["A stretch of its way has no located saddle, and a higher one may lie there."]}}}, "SiO₂": {"form": "a layer of C₅H₉N₂ from IMe, in place of some of the face's H (IMe + H* → C₅H₉N₂*)", "doubts": ["Some of these results are doubtful; see the notes after them."], "molecules_in_the_cell": 1, "molecules_per_nm2": 0.7, "height_Å": 2.6, "share_of_the_face_hidden_from_above": 0.25, "widest_opening_from_above_Å": 9.8, "face's_protons_left_in_the_cell": {"O–H": 5}, "energy_of_adding_the_first_eV": {"r²SCAN+rVV10": -2.24, "rev-vdW-DF2": -2.24, "optB88-vdW": -2.5, "HSE06-D3(BJ)": -2.26, "ωB97M-V": -2.17, "spread": "0.33 eV (15%)"}, "notes_on_the_results": {"doubts": ["The layer that we call full hides 25% of the face, not counting the face's own groups, and has an opening 9.8 Å wide. One more molecule can be added, and only our criterion on its energy stops the layer there."]}}}, "precursor_on_a_full_layer": {"TiN(100)": {"cell": "1.78 nm², with 244 atoms in the slab and its layer, 2×2 k-points and a cutoff of 510 eV", "whole_molecule": {"held_by": "bonding of its Cl to the face's Ti and bonding of its Mo to an inhibitor's C", "shortest_distances_Å": {"its Mo to an inhibitor's C": 2.65, "its Cl to the face's Ti": 2.59}, "height_of_its_Mo_above_the_undisturbed_layer's_highest_heavy_atom_Å": 0.5, "bader_charge_of_the_bound_molecule_e": -1.65, "binding_energy_eV": {"r²SCAN+rVV10": -4.88, "rev-vdW-DF2": -3.77, "optB88-vdW": -4.16, "spread": "1.11 eV (23%)"}, "vibrations": "estimated", "desorption": {"log10_prefactor_per_second_at_400_C": 19.3, "log10_rate_constant_per_second": {"r²SCAN+rVV10": [-26.9, -16.6, -10.1], "rev-vdW-DF2": [-16.2, -8.3, -3.3], "optB88-vdW": [-20.0, -11.2, -5.7], "spread": [10.7, 8.3, 6.8]}}}, "reactions": "No further reaction was searched, since in the learned potential the precursor reacts freely with the face itself. The products of scission of its Mo–Cl bond didn't keep their bonds as DFT relaxed them."}, "SiO₂": {"note": "These take the layer as given, though r²SCAN+rVV10 doesn't show it to stay at 400 or 550 °C.", "cell": "1.45 nm², with 116 atoms in the slab and its layer, 1×1 k-points and a cutoff of 540 eV", "doubts": ["Some of these results are doubtful; see the notes after them."], "not_searched": ["No attack on the inhibitor was searched, since none of the usual sorts suits it and this precursor.", "The clean face's reaction MoCl₅ → MoCl₄* + Cl* wasn't searched here."], "whole_molecule": {"held_by": "bonding of its Mo to the face's O and hydrogen bonding of its Cl to the face's H", "shortest_distances_Å": {"its Cl to the face's H": 2.16, "its Mo to the face's O": 1.88}, "height_of_its_Mo_above_the_undisturbed_layer's_highest_heavy_atom_Å": 0.6, "bader_charge_of_the_bound_molecule_e": -0.35, "binding_energy_eV": {"r²SCAN+rVV10": -2.2, "rev-vdW-DF2": -1.89, "optB88-vdW": -2.14, "HSE06-D3(BJ)": -2.28, "spread": "0.39 eV (18%)"}, "vibrations": "estimated", "desorption": {"log10_prefactor_per_second_at_400_C": 17.7, "log10_rate_constant_per_second": {"r²SCAN+rVV10": [-3.5, 1.2, 4.2], "rev-vdW-DF2": [-0.4, 3.6, 6.2], "optB88-vdW": [-2.9, 1.7, 4.6], "HSE06-D3(BJ)": [-4.3, 0.7, 3.7], "spread": [3.9, 2.9, 2.5]}}}, "fastest_reaction_by_r²SCAN+rVV10_at_400_C": {"equation": "O–H* + MoCl₅ → O–MoCl₄* + HCl", "sort": "exchange of its Cl with the face's O–H", "lengths_at_its_top_Å": {"O–H, parting": 1.34, "H–Cl, forming": 1.45, "Mo–O, forming": 2.02}, "barrier_eV": {"r²SCAN+rVV10": 2.0, "rev-vdW-DF2": 1.76, "optB88-vdW": 1.8, "HSE06-D3(BJ)": 2.02, "spread": "0.26 eV (13%)"}, "top_eV": {"r²SCAN+rVV10": -0.2, "rev-vdW-DF2": -0.12, "optB88-vdW": -0.34, "HSE06-D3(BJ)": -0.27, "spread": "0.22 eV (110%)"}, "reaction_energy_with_the_by_product_in_the_gas_eV": {"r²SCAN+rVV10": -0.44, "rev-vdW-DF2": -0.38, "optB88-vdW": -0.56, "HSE06-D3(BJ)": -0.68, "spread": "0.30 eV (68%)"}, "desorption_barrier_of_the_by_product_eV": "The products lie under 0.1 eV higher apart than where the path ended, which may be a strained state.", "vibrations": "calculated and from the clean face and estimated", "log10_prefactor_per_second_at_400_C": 13.2}, "log10_rate_of_the_fastest_reaction_per_site_per_second": {"r²SCAN+rVV10": [-6.1, -1.8, 0.5], "rev-vdW-DF2": [-3.8, -0.2, 0.3], "optB88-vdW": [-4.2, -0.3, 1.5], "HSE06-D3(BJ)": [-6.3, -1.9, 0.7], "spread": [2.5, 1.7, 1.2]}, "notes_on_the_results": {"doubts": ["A proton of the surface has already moved in the bound state, from which no path was searched, so a barrier from it is an upper limit, and a rate that waits on it a lower one.", "Other bonds changed too, or an inhibitor was pushed up, and the energies include that."]}}}, "precursor_on_a_layer_with_one_molecule_missing": {"TiN(100)": {"cell": "1.78 nm², with 230 atoms in the slab and its layer, 2×2 k-points and a cutoff of 510 eV", "whole_molecule": {"held_by": "bonding of its Cl to the face's Ti and bonding of its Mo to the face's N", "shortest_distances_Å": {"its Cl to the face's Ti": 2.42}, "height_of_its_Mo_above_the_undisturbed_layer's_highest_heavy_atom_Å": -2.3, "bader_charge_of_the_bound_molecule_e": -1.71, "binding_energy_eV": {"r²SCAN+rVV10": -5.93, "rev-vdW-DF2": -5.06, "optB88-vdW": -5.33, "spread": "0.87 eV (15%)"}, "vibrations": "estimated", "desorption": {"log10_prefactor_per_second_at_400_C": 19.3, "log10_rate_constant_per_second": {"r²SCAN+rVV10": [-37.1, -24.5, -16.5], "rev-vdW-DF2": [-28.6, -18.0, -11.2], "optB88-vdW": [-31.3, -20.0, -12.8], "spread": [8.5, 6.5, 5.3]}}}, "reactions": "No further reaction was searched, since in the learned potential the precursor reacts freely with the face itself. The products of scission of its Mo–Cl bond didn't keep their bonds as DFT relaxed them."}, "SiO₂": "The cell holds one molecule, so this is the clean surface."}, "comparison": {"about": "These are calculated steps on ideal slabs, and no forecast of whether or where a film grows, even where the methods agree. A rule that we built on such steps called 22 of 50 published cases of selective deposition rightly (44%), where always saying “no selectivity” gets 25. What follows comes from the same states as the rates above. The precursor's uptake is how often an empty site gains it for at least a second. Where the bound molecule stays that long, every collision is assumed to count, less any that a calculated saddle before that state turns back. Otherwise it's the collisions times the chance of its likeliest reaction that leaves its central atom there. It has a range where a product can fall back or carry that atom off, or where the whole molecule, if it ignored its neighbours, would fill most sites but leaves within a second, as the further step that uses that state up takes a second or no time. Where r²SCAN+rVV10 has a by-product leave within that second, its calculated exit is the further step, and gives no range. By our own criterion the inhibitor stays where a lone molecule takes the layer's form within 100 s at 100 Pa, and then can't return to the gas within a second. A form that loses an H to a metal, or an acidic one to a bare metallic nitride's N or a metal's adsorbed O (whose hop to the metal is assumed), stays instead unless it's over 0.2 eV uphill in free energy, with that H adsorbed or gone as H₂ at 0.1 Pa, and always where we lack the H's energy. The layer is then taken to be complete, unless heat removes one of its molecules, or takes one over the top of a scission on a metal (other than a β hydrogen's), within a second, which may only thin it, and the precursor then has no rate. Nor has it where a form that wouldn't last crosses such a top, or loses one of two fragments other than H, sooner than it returns to the gas. Otherwise, where no form stays the surface is taken to be clean, though a few molecules may still break there, and where only another form does, whose layer wasn't calculated, the precursor has no rate. A layer is full by our own cut-off on what a further molecule gains, and a missing molecule's site is as it was before the inhibitor came. Further bonds, cross-links and reactions of a molecule's leftover ligands are left out, and only a few sorts of loss were searched. A form that has given off a by-product is assumed not to return, though on a hydroxylated oxide it might, by taking a neighbouring OH's proton.", "the_inhibitor's_fate": {"TiN(100)": {"note": "These leave out its decomposition, which has no calculated rate.", "r²SCAN+rVV10": ["stays unless it decomposes", "stays unless it decomposes", "stays unless it decomposes"], "rev-vdW-DF2": ["stays unless it decomposes", "stays unless it decomposes", "stays unless it decomposes"], "optB88-vdW": ["stays unless it decomposes", "stays unless it decomposes", "stays unless it decomposes"]}, "SiO₂": {"note": "These leave out its decomposition, which has no calculated rate.", "r²SCAN+rVV10": ["stays", "doesn't stay", "doesn't stay"], "rev-vdW-DF2": ["stays", "doesn't stay", "doesn't stay"], "optB88-vdW": ["stays", "has no known fate (its layer's energies and a lone molecule's disagree)", "doesn't stay"], "HSE06-D3(BJ)": ["stays", "doesn't stay", "doesn't stay"], "ωB97M-V": ["stays", "doesn't stay", "doesn't stay"]}}, "log10_of_the_precursor's_uptake_on_TiN(100)_over_that_on_SiO₂": {"without the inhibitor": {"r²SCAN+rVV10": [1.0, 1.8, 2.2], "rev-vdW-DF2": [2.0, 2.5, 2.8], "optB88-vdW": [0.0, 0.4, 1.0], "spread": [2.0, 2.1, 1.8]}}, "at_400_C": {"the inhibitor": "By r²SCAN+rVV10, on TiN(100) the inhibitor stays unless it decomposes, and on SiO₂ it doesn't stay. On TiN(100) the layer's form lasts only if the H that it loses is carried off. On TiN(100) no rate is given for the layer's loss by heat. By optB88-vdW, on SiO₂ it has no known fate (its layer's energies and a lone molecule's disagree).", "without the inhibitor": "By r²SCAN+rVV10, on TiN(100) the precursor binds by 6.6 eV and stays, and is assumed to be taken up at every collision, which is an upper limit, as any barrier on its way in is left out. On SiO₂ the precursor is taken up by reacting (O–H* + MoCl₅ → O–MoCl₄* + HCl), at about 10^2 s⁻¹. On SiO₂ that reaction may have an easier way than the one that is given, so the rate may be too low. Its calculated uptake is at least tenfold faster on TiN(100) by r²SCAN+rVV10 and rev-vdW-DF2, but within tenfold on the two by optB88-vdW. It's over 1 s⁻¹ on both by all 3 methods."}}}